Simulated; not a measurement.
{"formula": "TeSe5", "space_group": "C2", "property": "point defect", "of": {"defect": "O on Se's site", "site": ["Se", "4c", 0.1149, 0.6164, 0.824]}, "method": {"name": "HSE06 supercell at one k-point, with the atoms held where r²SCAN+rVV10 left them after a search in PBEsol, and corrected for its size", "program": "VASP 6.6.1, with our DFT code for the band gap and the permittivities, and pydefect 0.10.1 for the correction", "known_error": "This sort of defect wasn't checked systematically, but donors' levels deeper than 0.1 eV were 0.3 eV from measured ones on average, and anion vacancies' 0.5 eV."}, "notes": ["An electron that might trap itself beside it wasn't sought. Only the nearest neighbours are listed, so longer bonds may be left out.", "The remaining notes are on the crystal's structure and ground state.", "Without spin–orbit coupling, a narrow gap in r²SCAN+rVV10 of a compound of Sb, Te, Hg or Tl can be too wide as well as too narrow."], "values": {"host_band_gap_eV": 1.38, "stable_charges": [0, -2], "transition_levels": [{"charges": "0/-2", "above_valence_band_eV": 0.91, "below_conduction_band_eV": 0.47}]}, "structure": {"cell": {"a": 7.542, "b": 4.278, "c": 10.382, "beta": 90.66}, "sites": [["Te", "2a", 0, 0, 0], ["Se", "2b", 0, 0.9516, 0.5], ["Se", "4c", 0.1146, 0.6126, 0.3391], ["Se", "4c", 0.1149, 0.6164, 0.824]], "relaxed_in": "r²SCAN+rVV10", "starting_structure": "a calculated one, made by putting other elements into a structure from the Materials Project or the Crystallography Open Database and relaxing it with the learned potential PET-OMat"}, "ground_state": {"method": "r²SCAN+rVV10", "program": "our DFT code", "energy_above_hull_meV_per_atom": 1, "magnetic_order": "none"}, "notes_on_the_results": {"notes": ["Charges from +2 to −2 were calculated, in a supercell of 48 atoms whose images lie 11.4 Å apart. There, at one mean-value k-point, away from Γ, VASP relaxed 19 defect structures with PBEsol, and then, with r²SCAN+rVV10, the best at each charge that the defect held. A relaxation stops, often at its first step in the second functional, once it is predicted to gain under 4 meV more in the first or 8 meV in the second, and that gain is counted. One that runs out of steps may have up to 50 meV left. The size correction (after Kumagai and Oba) uses a static permittivity of 12.1 to 19.0 by axis. Of three sites it is on the one that is lowest at a charge of 0, by 0.12 and 0.22 eV in PBEsol. Its other charges were started only there, and on another site its levels may differ. Of the five sites that Se has, only three were calculated.", "VASP then ran HSE06 on three of the defect's structures and on the perfect cell, with the atoms held. Those are the states that were stable in r²SCAN or might become so, and the hybrid hasn't tested any other charge. The valence-band top is the perfect cell's highest level, moved by r²SCAN's step from its k-point to the true top, and the gap of 1.4 eV is HSE06's by our DFT code. These values leave out spin–orbit coupling, which narrows the ground state's gap by 0.03 eV.", "As the Fermi level rises through the gap, the defect's charge goes from 0 to −2. (0/−2) lies 0.91 eV above the valence-band top and 0.47 eV below the conduction-band bottom. It takes more than one electron at once (negative U), and there the charge −1 lies 0.26 eV higher. No positive state was found to be stable in the gap.", "Counting from the valence-band top, the study from r²SCAN+rVV10's energies, in the same gap, has (0/−2) at 0.82 eV.", "At a charge of 0, it has 1 Se at 1.83 Å and 1 Te at 2.08 Å, where Se had 1 Se at 2.41 Å and 1 Te at 2.61 Å, and lies 0.7 Å off the site. At a charge of −2, it has 2 Te at 1.94 to 2.09 Å, where Se had 1 Se at 2.41 Å and 1 Te at 2.61 Å (of which 1 Se is now 3.28 Å away), and lies 1.1 Å off the site, and one Te atom has moved 1.7 Å towards the defect's site.", "The remaining notes are on the crystal's structure and ground state.", "The crystal's relaxation began in space group P1 with 6 atoms in the primitive cell, and ended within 0.03 Å of the higher symmetry of space group C2."]}, "run_times": {"this_property": ["Our DFT code, r²SCAN single point, 2 runs (6 atoms): 14 s (60 k-points) and 28 s (252 k-points) on 4 vCPUs (Intel Xeon).", "Our DFT code, r²SCAN single point with band energies, 5 runs (6 atoms): from 8 s (60 k-points, bands at 15 k-points) to 53 s (60 k-points, bands at 166 k-points) on 4 vCPUs, summing to 2.1 min.", "Our DFT code, HSE06 single point with band energies (6 atoms, 96 k-points, bands at 7 k-points): 2.3 min on 16 vCPUs (Intel Xeon).", "Our DFT code, r²SCAN DFPT Γ-point phonons, permittivity and Born charges with their ground state (6 atoms, 168 k-points, 1,014-point k-mesh for the density and further k-points of its own for the field's response): 5.0 min on 16 vCPUs (Intel Xeon).", "pydefect, finite-size charge corrections, 17 runs: 2 to 4 s each on 4 vCPUs (AMD EPYC), summing to 50 s.", "Its runs, timed or not, include those on the perfect crystal, and the semilocal search for the defect's structures."]}}